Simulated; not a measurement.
{"series": "The ions of CoF₃₋ₙClₙ, in the gas", "what_changes": "the number of F ligands that Cl replaces, n", "about": "These values are gathered from the members' own records, and the series may have further members that aren't given here. A pair of members is compared in the methods that have both. The methods disagree on it if two put it in opposite orders, each by more than any stated margin, and it's otherwise too close to tell if one is within that margin. Signs are counted likewise. A percentage is null where the mean size is within the margin. Agreement between methods doesn't show that they're right.", "quantities": [{"quantity": "the vertical ionisation energy, in eV", "methods_and_checks": ["Single points in PySCF, in a triple-zeta basis with diffuse functions (quadruple zeta for CCSD(T)), on ωB97X-D3(BJ) structures, with a shared spin–orbit shift and, unless the value is vertical, zero-point energy. A member may never have been made. The check that follows covers only the members that are marked as within it. On 24 measured vertical ionisation energies of transition metals' compounds (d⁰ and d¹⁰ halides and oxides, metallocenes and two carbonyls), ωB97M-V is off by a mean of 0.22 eV (2.3%), which passes the limit of 5% that was set beforehand, as do its trends."], "members": [{"member": "CoF3", "note": "CCSD(T) is unsure, since its triples move it by 0.61 eV for this value.", "ωB97M-V": 13.43, "PBE0-D3(BJ)": 13.14, "r²SCAN-D4": 12.45, "B2GP-PLYP-D3(BJ)": 13.54, "CCSD(T)": 13.5}, {"member": "CoF2Cl", "ωB97M-V": 12.26, "PBE0-D3(BJ)": 12.07, "r²SCAN-D4": 11.64, "B2GP-PLYP-D3(BJ)": 12.33, "CCSD(T)": 12.28}, {"member": "CoFCl2", "ωB97M-V": 11.79, "PBE0-D3(BJ)": 11.51, "r²SCAN-D4": 11.09, "B2GP-PLYP-D3(BJ)": 11.74, "CCSD(T)": 11.67}, {"member": "CoCl3", "ωB97M-V": 11.4, "PBE0-D3(BJ)": 11.08, "r²SCAN-D4": 10.67, "B2GP-PLYP-D3(BJ)": 11.5, "CCSD(T)": 11.28}], "agreement": {"margin": 0.05, "all methods": {"on_each_member's_sign": {"agree": 4, "disagree": 0}, "on_each_pair's_order": {"agree": 6, "disagree": 0}}, "PBE0-D3(BJ) against ωB97M-V": {"on_each_member's_sign": {"agree": 4, "disagree": 0}, "on_each_pair's_order": {"agree": 6, "disagree": 0}, "mean_difference": -0.27, "mean_absolute_difference_as_percent_of_the_mean_size": 2.2, "mean_absolute_difference_in_changes_between_members_as_percent_of_their_mean_size": 6.1}, "r²SCAN-D4 against ωB97M-V": {"on_each_member's_sign": {"agree": 4, "disagree": 0}, "on_each_pair's_order": {"agree": 6, "disagree": 0}, "mean_difference": -0.757, "mean_absolute_difference_as_percent_of_the_mean_size": 6.2, "mean_absolute_difference_in_changes_between_members_as_percent_of_their_mean_size": 16.9}, "B2GP-PLYP-D3(BJ) against ωB97M-V": {"on_each_member's_sign": {"agree": 4, "disagree": 0}, "on_each_pair's_order": {"agree": 6, "disagree": 0}, "mean_difference": 0.0575, "mean_absolute_difference_as_percent_of_the_mean_size": 0.7, "mean_absolute_difference_in_changes_between_members_as_percent_of_their_mean_size": 7.8}, "CCSD(T) against ωB97M-V": {"on_each_member's_sign": {"agree": 4, "disagree": 0}, "on_each_pair's_order": {"agree": 6, "disagree": 0}, "mean_difference": -0.0375, "mean_absolute_difference_as_percent_of_the_mean_size": 0.7, "mean_absolute_difference_in_changes_between_members_as_percent_of_their_mean_size": 10.8}}}, {"quantity": "the adiabatic ionisation energy, in eV", "methods_and_checks": ["Single points in PySCF, in a triple-zeta basis with diffuse functions (quadruple zeta for CCSD(T)), on ωB97X-D3(BJ) structures, with a shared spin–orbit shift and, unless the value is vertical, zero-point energy. A member may never have been made. Each ion has the lowest form that any start reached. Other isomers weren't searched for, and may lie lower. The check that follows covers only the members that are marked as within it. On 23 measured adiabatic ionisation energies of transition metals' compounds (small oxides, carbonyls, Cp compounds and three monofluorides), ωB97M-V is off by a mean of 0.22 eV (2.9%), which passes the limit of 5% that was set beforehand, as do its trends."], "members": [{"member": "CoF3", "note": "CCSD(T) is unsure, since its triples move it by 0.64 eV for this value. The quartet of CoF3⁺ lies too close to its sextet to be sure of its spin.", "ωB97M-V": 13.33, "PBE0-D3(BJ)": 13.04, "r²SCAN-D4": 12.41, "B2GP-PLYP-D3(BJ)": 13.1, "CCSD(T)": 13.31}, {"member": "CoF2Cl", "note": "In r²SCAN-D4 the adiabatic ionisation energy is above the vertical one, by up to 0.31 eV in electronic energy, which a method's own lowest structures and states couldn't give. These are single points on ωB97X-D3(BJ)'s, so at least one of the two values is poor there. The quartet of CoF2Cl⁺ lies too close to its sextet to be sure of its spin.", "ωB97M-V": 11.9, "PBE0-D3(BJ)": 11.85, "r²SCAN-D4": 11.93, "B2GP-PLYP-D3(BJ)": 11.84, "CCSD(T)": 11.95}, {"member": "CoFCl2", "note": "CoFCl2⁺ has 1 new Cl–Cl contact at a bonding distance (2.01 Å). So this value isn't comparable with an intact ion's. In r²SCAN-D4 the adiabatic ionisation energy is above the vertical one, by up to 0.56 eV in electronic energy, which a method's own lowest structures and states couldn't give. These are single points on ωB97X-D3(BJ)'s, so at least one of the two values is poor there.", "ωB97M-V": 10.7, "PBE0-D3(BJ)": 10.95, "r²SCAN-D4": 11.64, "B2GP-PLYP-D3(BJ)": 10.79, "CCSD(T)": 10.99}, {"member": "CoCl3", "note": "CoCl3⁺ has 1 new Cl–Cl contact at a bonding distance (2.00 Å). So this value isn't comparable with an intact ion's. In r²SCAN-D4 the adiabatic ionisation energy is above the vertical one, by up to 0.81 eV in electronic energy, which a method's own lowest structures and states couldn't give. These are single points on ωB97X-D3(BJ)'s, so at least one of the two values is poor there. In r²SCAN-D4, CoCl3⁺ slid away from the electronic state that it started in.", "ωB97M-V": 10.55, "PBE0-D3(BJ)": 10.81, "r²SCAN-D4": 11.45, "B2GP-PLYP-D3(BJ)": 10.74, "CCSD(T)": 10.87}], "agreement": {"margin": 0.05, "all methods": {"on_each_member's_sign": {"agree": 4, "disagree": 0}, "on_each_pair's_order": {"agree": 5, "disagree": 0, "too_close_to_tell": 1}}, "PBE0-D3(BJ) against ωB97M-V": {"on_each_member's_sign": {"agree": 4, "disagree": 0}, "on_each_pair's_order": {"agree": 6, "disagree": 0}, "mean_difference": 0.0425, "mean_absolute_difference_as_percent_of_the_mean_size": 1.8, "mean_absolute_difference_in_changes_between_members_as_percent_of_their_mean_size": 20.4}, "r²SCAN-D4 against ωB97M-V": {"on_each_member's_sign": {"agree": 4, "disagree": 0}, "on_each_pair's_order": {"agree": 6, "disagree": 0}, "mean_difference": 0.237, "mean_absolute_difference_as_percent_of_the_mean_size": 6.0, "mean_absolute_difference_in_changes_between_members_as_percent_of_their_mean_size": 67.6}, "B2GP-PLYP-D3(BJ) against ωB97M-V": {"on_each_member's_sign": {"agree": 4, "disagree": 0}, "on_each_pair's_order": {"agree": 5, "disagree": 0, "too_close_to_tell": 1}, "mean_difference": -0.0025, "mean_absolute_difference_as_percent_of_the_mean_size": 1.2, "mean_absolute_difference_in_changes_between_members_as_percent_of_their_mean_size": 14.8}, "CCSD(T) against ωB97M-V": {"on_each_member's_sign": {"agree": 4, "disagree": 0}, "on_each_pair's_order": {"agree": 6, "disagree": 0}, "mean_difference": 0.16, "mean_absolute_difference_as_percent_of_the_mean_size": 1.5, "mean_absolute_difference_in_changes_between_members_as_percent_of_their_mean_size": 13.2}}}, {"quantity": "the adiabatic electron affinity, in eV", "methods_and_checks": ["Single points in PySCF, in a triple-zeta basis with diffuse functions (quadruple zeta for CCSD(T)), on ωB97X-D3(BJ) structures, with a shared spin–orbit shift and, unless the value is vertical, zero-point energy. A member may never have been made. Each ion has the lowest form that any start reached. Other isomers weren't searched for, and may lie lower. The check that follows covers only the members that are marked as within it. On 36 measured adiabatic electron affinities of transition metals' compounds (mostly oxides and carbonyls, with only two halides), ωB97M-V is off by a mean of 0.20 eV (9.8%), which passes the limit of 12% that was set beforehand, as do its trends."], "members": [{"member": "CoF3", "note": "In B2GP-PLYP-D3(BJ), CoF3⁻ slid away from the electronic state that it started in.", "ωB97M-V": 3.86, "PBE0-D3(BJ)": 3.62, "r²SCAN-D4": 3.14, "B2GP-PLYP-D3(BJ)": 3.96, "CCSD(T)": 3.76}, {"member": "CoF2Cl", "ωB97M-V": 4.15, "PBE0-D3(BJ)": 3.89, "r²SCAN-D4": 3.39, "B2GP-PLYP-D3(BJ)": 4.24, "CCSD(T)": 4.03}, {"member": "CoFCl2", "ωB97M-V": 4.42, "PBE0-D3(BJ)": 4.12, "r²SCAN-D4": 3.59, "B2GP-PLYP-D3(BJ)": 4.44, "CCSD(T)": 4.26}, {"member": "CoCl3", "ωB97M-V": 4.62, "PBE0-D3(BJ)": 4.29, "r²SCAN-D4": 3.75, "B2GP-PLYP-D3(BJ)": 4.54, "CCSD(T)": 4.41}], "agreement": {"margin": 0.05, "all methods": {"on_each_member's_sign": {"agree": 4, "disagree": 0}, "on_each_pair's_order": {"agree": 6, "disagree": 0}}, "PBE0-D3(BJ) against ωB97M-V": {"on_each_member's_sign": {"agree": 4, "disagree": 0}, "on_each_pair's_order": {"agree": 6, "disagree": 0}, "mean_difference": -0.282, "mean_absolute_difference_as_percent_of_the_mean_size": 6.6, "mean_absolute_difference_in_changes_between_members_as_percent_of_their_mean_size": 12.2}, "r²SCAN-D4 against ωB97M-V": {"on_each_member's_sign": {"agree": 4, "disagree": 0}, "on_each_pair's_order": {"agree": 6, "disagree": 0}, "mean_difference": -0.795, "mean_absolute_difference_as_percent_of_the_mean_size": 18.7, "mean_absolute_difference_in_changes_between_members_as_percent_of_their_mean_size": 20.4}, "B2GP-PLYP-D3(BJ) against ωB97M-V": {"on_each_member's_sign": {"agree": 4, "disagree": 0}, "on_each_pair's_order": {"agree": 6, "disagree": 0}, "mean_difference": 0.0325, "mean_absolute_difference_as_percent_of_the_mean_size": 1.7, "mean_absolute_difference_in_changes_between_members_as_percent_of_their_mean_size": 23.9}, "CCSD(T) against ωB97M-V": {"on_each_member's_sign": {"agree": 4, "disagree": 0}, "on_each_pair's_order": {"agree": 6, "disagree": 0}, "mean_difference": -0.148, "mean_absolute_difference_as_percent_of_the_mean_size": 3.5, "mean_absolute_difference_in_changes_between_members_as_percent_of_their_mean_size": 14.5}}}, {"quantity": "the peak of the total cross section for ionisation by electrons, in Å²", "methods_and_checks": ["The binary-encounter-Bethe (BEB) model, on PySCF's Hartree–Fock orbitals with its threshold moved to DFT's ionisation energy, or on G₀W₀'s levels from ωB97X-D3(BJ). Both have core potentials beyond Ne. On 1 measured peak cross section of a transition metal's compound, BEB on Hartree–Fock's levels is off by 0.30 Å² (2.0%), but that is too few to judge."], "members": [{"member": "CoF3", "BEB on Hartree–Fock's levels": 5.39, "BEB on G₀W₀'s levels": 6.72}, {"member": "CoF2Cl", "BEB on Hartree–Fock's levels": 7.16, "BEB on G₀W₀'s levels": 8.38}, {"member": "CoFCl2", "BEB on Hartree–Fock's levels": 9.13, "BEB on G₀W₀'s levels": 10.4}, {"member": "CoCl3", "BEB on Hartree–Fock's levels": 11.3, "BEB on G₀W₀'s levels": 12.7}], "agreement": {"BEB on G₀W₀'s levels against BEB on Hartree–Fock's levels": {"on_each_member's_sign": {"agree": 4, "disagree": 0}, "on_each_pair's_order": {"agree": 6, "disagree": 0}, "mean_difference": 1.3, "mean_absolute_difference_as_percent_of_the_mean_size": 15.8, "mean_absolute_difference_in_changes_between_members_as_percent_of_their_mean_size": 3.0}}}, {"quantity": "the mean static electronic polarisability, in Å³", "methods_and_checks": ["ωB97M-V without its VV10 term, in PySCF, with all electrons in x2c-TZVPPall and diffuse functions. The polarisability is the electronic part alone, from the dipole in small static fields. The check that follows covers only the members that are marked as within it. On 16 measured polarisabilities (of hydrides, halides, three metallocenes and OsO4), ωB97M-V is off by a mean of 0.31 Å³ (3.6%), which passes the limit of 6% that was set beforehand, as do its trends."], "members": [{"member": "CoF3", "ωB97M-V": 4.49}, {"member": "CoF2Cl", "ωB97M-V": 6.84}, {"member": "CoFCl2", "ωB97M-V": 9.37}, {"member": "CoCl3", "ωB97M-V": 12.1}]}]}